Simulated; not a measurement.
{"series": "Guests making the same hops into vacancies of amorphous Ta₄N, in which only the guest changes", "guest": "Nb", "host": "amorphous Ta₄N", "what": "One Nb atom on a site of Ta, hopping into a vacancy of that site's element beside it. A real glass needn't diffuse by vacancies, which can close up, above all when it's warm.", "method": "Plane-wave PAW DFT in our DFT code, in neutral cells at the host's own lattice, with a Gaussian smearing of 0.1 eV and no vibrational terms. r²SCAN relaxed the atoms to about 0.025 eV/Å, and ran climbing-image elastic bands to 0.06, at the one k-point (¼, ¼, ¼) and without the program's default test that a top has only one unstable direction. Its energies are single points with a search for lower electronic states, on a shifted 2×2×2 mesh, with a smooth cutoff centred on 510 eV, and are extrapolated to no smearing. PBEsol and RPBE have the same structures, scaled to the host's volume in that functional, with no relaxation or search of their own, so a very low barrier can come out negative. They start from r²SCAN's state, or for a foreign guest from V to Ni afresh, with a moment on it.", "search": "The learned potential PET-MAD-S 1.6 tried 24 random vacancies, each with up to three of its nearest like atoms. 21 stayed open at both ends of a hop with a barrier, and each took its easiest such hop. r²SCAN ran 12 of them for the host's own atom, and these are among those that it confirmed. So they aren't a fair sample of all its sites, and probably favour that atom over a guest. A guest starts from that atom's band. The potential also relaxed three bowed paths for it, and r²SCAN ran the lowest that went another way, if that was about as low. Other neighbours' hops, and the vacancy's way back round the guest, weren't tried.", "definitions": "The substitution energy is that of exchanging a host atom for the guest, with both elements as reservoirs. It and the binding count from any lower state to which the host relaxed once its atom was put back (host_settled_by_eV). A vacancy's formation energy is against its own element too. The binding is positive where the guest makes the vacancy cheaper to form. The barrier is the path's top over its start. The activation over the host's own atom is the guest's barrier, less that atom's on the same hop and less the binding. An element's reference is its crystal, relaxed in each functional: body-centred cubic Nb; body-centred cubic Ta. A rate is (kT/h) exp(−barrier/kT), with that prefactor assumed, for a guest that is already at the start. It ignores the hop back, and so is no rate of diffusion. Neighbours lie within 0.45 Å of the sum of the two covalent radii. Charges and volumes are Bader's, and are null where the program warned of unstable basins at or beside the guest, and for Be, whose charges proved erratic. Moments are Hirshfeld's, and in a host that is otherwise no magnet a small one on the cell alone may be an artefact. atoms_near lists those within 3.6 Å of the guest, by their x, y and z from it in Å. band is at the one k-point, and gives each image's distance of the guest from its start in Å, and its energy in eV. Of the other bands, an unfinished one was usually stopped as too high, so its top is no saddle, and one to no well ends under 0.05 eV below its top. band's_warnings are the program's own codes. estimated_change_at_a_relaxed_volume_eV comes from the pressures and the bulk modulus, and isn't included in any value.", "lab_check": "This sort of host hasn't been checked. In metallic glasses, changes between guests in the main method's mean activation over the host's own atom missed those in measured activation energies of diffusion by 105% of their size.", "known_errors": "Sites differ, and one guest's barriers in one host scatter by a median 60% of their mean. A missed path leaves a barrier too high. Twice as many bowed paths from another seed moved 48 barriers by a mean of 0.000 eV (0.0% of their mean size). Going from the one k-point to the mesh moved 1309 barriers of voids and vacancies by a mean of 0.05 eV (5% of their mean size), and a 3×3×3 mesh then moved 16 voids' barriers by a mean of 0.02 eV (1% of their mean size). VASP's r²SCAN, on the same structures, differed from 23 barriers by a mean of 0.005 eV (0.5% of their mean size). The test of a top's order left 13 voids' barriers unchanged, 12 of them in metallic glasses. Three more, in trial cells of nitrides, gave no comparison, as the repeat found a lower start. No larger cell was tried.", "the_host": {"cells": "3 periodic cells with no surface, chosen from four or five for a low energy and no strong Bragg peak, though so small a cell can be partly ordered or demixed. Learned potentials quenched them from the melt (NEP89, under 1 GPa, at about 200 K/ps; PET-MAD-S 1.6 at about 300 K/ps), with springs to keep hot anions from pairing. The learned PET-MAD-S 1.6 annealed each briefly and kept whichever of 650 or more local disturbances, swaps of unlike atoms among them, lowered it, and r²SCAN relaxed it to about zero stress. Such a glass can still settle further, and a deposited film can be more porous, less pure or crystalline.", "atoms_in_a_cell": {"N": 20, "Ta": 80}, "in_r²SCAN_without_spin": {"density_g_cm3": 15.5, "one_cell's_rough_bulk_modulus_GPa": 220, "states_at_the_Fermi_level_per_eV_and_atom": 0.56, "mean_Bader_charges_e": {"N": -1.79, "Ta": 0.45}}}, "over_the_hops": {"on_Ta_sites": {"substitution_energy_eV": {"count": 4, "mean": {"r²SCAN": -0.01, "PBEsol": -0.01, "RPBE": -0.02}, "r²SCAN's_range": [-0.04, 0.04], "r²SCAN's_standard_error": 0.02, "methods'_agreement_beyond_0.05_eV": {"on_each_member's_sign": {"agree": 0, "disagree": 0, "too_close_to_tell": 4}, "on_each_pair's_order": {"agree": 0, "disagree": 0, "too_close_to_tell": 6}}}, "binding_to_the_vacancy_eV": {"count": 4, "mean": {"r²SCAN": 0.06, "PBEsol": 0.04, "RPBE": 0.04}, "r²SCAN's_range": [-0.01, 0.12], "r²SCAN's_standard_error": 0.03, "methods'_agreement_beyond_0.05_eV": {"on_each_member's_sign": {"agree": 2, "disagree": 0, "too_close_to_tell": 2}, "on_each_pair's_order": {"agree": 4, "disagree": 0, "too_close_to_tell": 2}}}, "barrier_eV": {"count": 4, "mean": {"r²SCAN": 0.64, "PBEsol": 0.63, "RPBE": 0.63}, "r²SCAN's_range": [0.31, 1.46], "r²SCAN's_standard_error": 0.27, "methods'_agreement_beyond_0.05_eV": {"on_each_member's_sign": {"agree": 4, "disagree": 0}, "on_each_pair's_order": {"agree": 5, "disagree": 0, "too_close_to_tell": 1}}}, "activation_over_the_host's_own_atom_eV": {"count": 4, "mean": {"r²SCAN": -0.2, "PBEsol": -0.16, "RPBE": -0.17}, "r²SCAN's_range": [-0.37, -0.09], "r²SCAN's_standard_error": 0.06, "methods'_agreement_beyond_0.05_eV": {"on_each_member's_sign": {"agree": 4, "disagree": 0}, "on_each_pair's_order": {"agree": 5, "disagree": 0, "too_close_to_tell": 1}}}}}, "hops": [{"hop": 1, "cell": 1, "between_sites_of": "Ta", "barrier_eV": {"r²SCAN": 1.46, "PBEsol": 1.36, "RPBE": 1.41}, "end_over_start_eV": {"r²SCAN": -0.31, "PBEsol": -0.4, "RPBE": -0.22}, "substitution_energy_eV": {"r²SCAN": 0.0, "PBEsol": 0.0, "RPBE": 0.0}, "binding_to_the_vacancy_eV": {"r²SCAN": -0.01, "PBEsol": -0.02, "RPBE": -0.02}, "activation_over_the_host's_own_atom_eV": {"r²SCAN": -0.09, "PBEsol": -0.09, "RPBE": -0.08}, "barrier_of_the_host's_own_atom_eV": {"r²SCAN": 1.56, "PBEsol": 1.47, "RPBE": 1.51}, "vacancy's_formation_energy_with_no_guest_eV": {"r²SCAN": 3.41, "PBEsol": 3.53, "RPBE": 2.99}, "log10_of_the_hop's_rate_per_s": {"100 °C": {"r²SCAN": -6.8, "PBEsol": -5.5, "RPBE": -6.1, "spread": 1.3}, "400 °C": {"r²SCAN": 2.2, "PBEsol": 2.9, "RPBE": 2.6, "spread": 0.7}}, "in_r²SCAN": {"with_no_vacancy": {"distance_from_the_site_Å": 0.0, "neighbours": {"N": {"count": 2, "shortest_Å": 2.21, "mean_Å": 2.3}, "Ta": {"count": 13, "shortest_Å": 2.84, "mean_Å": 3.11}}, "charge_e": 0.57, "volume_Å³": 16.4, "moment_μB": 0.0}, "at_the_start": {"neighbours": {"N": {"count": 2, "shortest_Å": 2.12, "mean_Å": 2.2}, "Ta": {"count": 12, "shortest_Å": 2.82, "mean_Å": 3.15}}, "charge_e": 0.89, "volume_Å³": 16.5, "moment_μB": 0.0, "atoms_near": "N -1.82 0.93 -0.54; N -0.26 -0.85 -2.11; Ta 1.36 2.36 0.71; Ta 1.96 -2.12 0.48; Ta 2.87 0.63 -0.77; Ta -2.32 -0.70 -1.83; Ta -0.36 1.34 2.75; Ta -2.85 0.17 1.18; Ta -1.40 2.74 0.47; Ta -0.02 -1.73 2.62; Ta 1.74 -1.21 -2.54; Ta -0.35 -2.90 -1.58; Ta 2.61 0.10 2.25; Ta -1.56 -2.96 0.86; N 1.97 0.93 -2.69"}, "at_the_top": {"neighbours": {"N": {"count": 3, "shortest_Å": 2.07, "mean_Å": 2.16}, "Ta": {"count": 10, "shortest_Å": 2.81, "mean_Å": 3.26}}, "charge_e": 1.28, "volume_Å³": 16.3, "moment_μB": 0.0, "atoms_near": "N -2.01 0.40 0.30; N -0.49 -1.50 -1.38; N 1.59 0.31 -1.64; Ta 1.22 1.88 1.69; Ta 2.81 0.09 0.18; Ta 1.61 -1.89 -1.67; Ta -1.58 2.20 1.34; Ta -2.57 -1.27 -0.97; Ta 1.71 -2.59 1.35; Ta -0.54 -3.47 -0.71"}, "moving_most_across_the_top": "the guest", "at_the_end": {"neighbours": {"N": {"count": 3, "shortest_Å": 2.19, "mean_Å": 2.2}, "Ta": {"count": 13, "shortest_Å": 3.02, "mean_Å": 3.23}}, "charge_e": 1.17, "volume_Å³": 15.7, "moment_μB": 0.0}, "jump_Å": 2.45, "neighbours_left_behind": 7, "other_atoms_that_moved_over_1_Å": [], "band": [[0.0, 0.0], [0.3, 0.4], [1.1, 1.48], [1.5, 1.19], [1.8, 0.56], [2.2, -0.18], [2.5, -0.33]], "moved_with_spin": false, "rise_in_the_cell's_pressure_from_start_to_top_GPa": 0.01, "estimated_change_at_a_relaxed_volume_eV": {"barrier": 0.0}}}, {"hop": 2, "cell": 1, "between_sites_of": "Ta", "barrier_eV": {"r²SCAN": 0.34, "PBEsol": 0.35, "RPBE": 0.31}, "end_over_start_eV": {"r²SCAN": 0.18, "PBEsol": 0.24, "RPBE": 0.12}, "substitution_energy_eV": {"r²SCAN": -0.04, "PBEsol": -0.03, "RPBE": -0.04}, "binding_to_the_vacancy_eV": {"r²SCAN": 0.08, "PBEsol": 0.06, "RPBE": 0.06}, "activation_over_the_host's_own_atom_eV": {"r²SCAN": -0.12, "PBEsol": -0.08, "RPBE": -0.07}, "barrier_of_the_host's_own_atom_eV": {"r²SCAN": 0.37, "PBEsol": 0.37, "RPBE": 0.33}, "vacancy's_formation_energy_with_no_guest_eV": {"r²SCAN": 1.6, "PBEsol": 1.64, "RPBE": 1.47}, "log10_of_the_hop's_rate_per_s": {"100 °C": {"r²SCAN": 8.4, "PBEsol": 8.2, "RPBE": 8.7, "spread": 0.5}, "400 °C": {"r²SCAN": 10.6, "PBEsol": 10.5, "RPBE": 10.8, "spread": 0.3}}, "in_r²SCAN": {"with_no_vacancy": {"distance_from_the_site_Å": 0.0, "neighbours": {"N": {"count": 2, "shortest_Å": 2.15, "mean_Å": 2.22}, "Ta": {"count": 11, "shortest_Å": 2.71, "mean_Å": 3.0}}, "charge_e": 0.53, "volume_Å³": 16.1, "moment_μB": 0.0}, "at_the_start": {"neighbours": {"N": {"count": 2, "shortest_Å": 2.25, "mean_Å": 2.26}, "Ta": {"count": 12, "shortest_Å": 2.81, "mean_Å": 3.18}}, "charge_e": 0.74, "volume_Å³": 17.4, "moment_μB": 0.0, "atoms_near": "N 0.12 2.10 -0.80; N -2.24 0.17 -0.28; Ta 2.32 -1.59 -0.07; Ta 2.11 1.55 -1.24; Ta -1.97 2.19 -0.64; Ta -0.39 -2.59 -1.52; Ta -1.83 -0.55 -2.36; Ta -2.47 -1.80 0.22; Ta 2.48 0.70 1.73; Ta 0.45 2.75 1.36; Ta 1.14 -0.83 -2.89; Ta -0.28 1.93 -2.96; Ta -0.60 -3.01 1.80"}, "at_the_top": {"neighbours": {"N": {"count": 2, "shortest_Å": 2.29, "mean_Å": 2.49}, "Ta": {"count": 12, "shortest_Å": 2.96, "mean_Å": 3.19}}, "charge_e": 0.69, "volume_Å³": 18.2, "moment_μB": 0.0, "atoms_near": "N -1.99 0.24 -1.10; N 0.27 2.14 -1.61; Ta -2.30 -1.75 -0.63; Ta 2.44 -1.46 -0.84; Ta 0.64 2.86 0.56; Ta 2.72 0.84 0.96; Ta -0.42 -2.90 0.92; Ta 0.52 1.11 2.83; Ta 1.64 -1.51 2.28; Ta -1.79 2.30 -1.46; Ta 2.20 1.58 -1.99; Ta -3.28 0.74 0.58; Ta -0.18 -2.48 -2.33; Ta -1.61 -0.42 -3.13"}, "moving_most_across_the_top": "the guest", "at_the_end": {"neighbours": {"N": {"count": 1, "shortest_Å": 2.49, "mean_Å": 2.49}, "Ta": {"count": 12, "shortest_Å": 2.66, "mean_Å": 3.15}}, "charge_e": 0.53, "volume_Å³": 18.2, "moment_μB": 0.0}, "jump_Å": 2.04, "neighbours_left_behind": 7, "other_atoms_that_moved_over_1_Å": [], "band": [[0.0, 0.0], [0.4, 0.19], [0.8, 0.37], [1.2, 0.34], [1.5, 0.35], [1.8, 0.24], [2.0, 0.14]], "moved_with_spin": false, "rise_in_the_cell's_pressure_from_start_to_top_GPa": -0.34, "estimated_change_at_a_relaxed_volume_eV": {"barrier": -0.02}}}, {"hop": 3, "cell": 2, "between_sites_of": "Ta", "barrier_eV": {"r²SCAN": 0.31, "PBEsol": 0.37, "RPBE": 0.29}, "end_over_start_eV": {"r²SCAN": -1.89, "PBEsol": -1.74, "RPBE": -1.69}, "substitution_energy_eV": {"r²SCAN": -0.02, "PBEsol": -0.01, "RPBE": -0.02}, "binding_to_the_vacancy_eV": {"r²SCAN": 0.12, "PBEsol": 0.1, "RPBE": 0.1}, "activation_over_the_host's_own_atom_eV": {"r²SCAN": -0.37, "PBEsol": -0.28, "RPBE": -0.33}, "barrier_of_the_host's_own_atom_eV": {"r²SCAN": 0.56, "PBEsol": 0.56, "RPBE": 0.53}, "vacancy's_formation_energy_with_no_guest_eV": {"PBEsol": 4.45, "RPBE": 4.03}, "log10_of_the_hop's_rate_per_s": {"100 °C": {"r²SCAN": 8.7, "PBEsol": 7.8, "RPBE": 8.9, "spread": 1.1}, "400 °C": {"r²SCAN": 10.8, "PBEsol": 10.3, "RPBE": 10.9, "spread": 0.6}}, "in_r²SCAN": {"with_no_vacancy": {"distance_from_the_site_Å": 0.0, "neighbours": {"N": {"count": 1, "shortest_Å": 2.19, "mean_Å": 2.19}, "Ta": {"count": 12, "shortest_Å": 2.83, "mean_Å": 3.1}}, "charge_e": 0.42, "volume_Å³": 16.9, "moment_μB": 0.0}, "at_the_start": {"neighbours": {"N": {"count": 1, "shortest_Å": 2.21, "mean_Å": 2.21}, "Ta": {"count": 11, "shortest_Å": 2.75, "mean_Å": 3.14}}, "charge_e": 0.45, "volume_Å³": 18.7, "moment_μB": 0.0, "atoms_near": "N 1.93 0.37 1.01; Ta 0.04 -2.74 0.29; Ta -1.79 0.69 -2.08; Ta 0.93 -0.46 2.66; Ta -1.99 -1.02 1.78; Ta 0.69 2.05 -1.98; Ta -1.10 1.60 2.32; Ta 2.87 0.51 -0.83; N -0.16 2.98 1.12; Ta -3.45 0.44 -0.15; Ta -2.45 -2.35 -0.88; Ta -1.54 3.17 -0.41"}, "at_the_top": {"neighbours": {"N": {"count": 1, "shortest_Å": 2.34, "mean_Å": 2.34}, "Ta": {"count": 10, "shortest_Å": 2.73, "mean_Å": 3.15}}, "charge_e": 0.57, "volume_Å³": 18.8, "moment_μB": 0.0, "atoms_near": "N 0.77 -2.14 -0.56; Ta -0.40 -2.10 1.69; Ta -2.18 1.47 -0.75; N 1.60 1.09 2.09; Ta 2.58 1.25 0.31; Ta 0.33 2.79 -0.75; Ta 2.49 -1.62 0.47; Ta -2.82 -1.65 0.35; Ta -2.15 -0.67 -2.48; Ta -0.96 -2.95 -1.37; N 1.99 -0.61 -2.88; Ta 0.54 0.22 3.54"}, "moving_most_across_the_top": "the guest", "at_the_end": {"neighbours": {"N": {"count": 2, "shortest_Å": 2.11, "mean_Å": 2.12}, "Ta": {"count": 12, "shortest_Å": 2.91, "mean_Å": 3.12}}, "charge_e": 0.82, "volume_Å³": 16.7, "moment_μB": 0.0}, "jump_Å": 2.71, "neighbours_left_behind": 7, "other_atoms_that_moved_over_1_Å": [], "band": [[0.0, 0.0], [0.3, 0.13], [0.6, 0.31], [1.1, 0.24], [1.4, 0.31], [2.1, -0.59], [2.6, -1.69], [2.7, -1.86]], "moved_with_spin": false, "rise_in_the_cell's_pressure_from_start_to_top_GPa": -0.01, "estimated_change_at_a_relaxed_volume_eV": {"barrier": 0.0}}}, {"hop": 4, "cell": 3, "between_sites_of": "Ta", "barrier_eV": {"r²SCAN": 0.46, "PBEsol": 0.42, "RPBE": 0.5}, "end_over_start_eV": {"r²SCAN": -2.09, "PBEsol": -2.15, "RPBE": -1.9}, "substitution_energy_eV": {"r²SCAN": 0.04, "PBEsol": 0.01, "RPBE": -0.01}, "binding_to_the_vacancy_eV": {"r²SCAN": 0.05, "PBEsol": 0.04, "RPBE": 0.03}, "activation_over_the_host's_own_atom_eV": {"r²SCAN": -0.22, "PBEsol": -0.18, "RPBE": -0.18}, "barrier_of_the_host's_own_atom_eV": {"r²SCAN": 0.63, "PBEsol": 0.56, "RPBE": 0.64}, "vacancy's_formation_energy_with_no_guest_eV": {"r²SCAN": 2.87, "PBEsol": 2.98, "RPBE": 2.57}, "log10_of_the_hop's_rate_per_s": {"100 °C": {"r²SCAN": 6.6, "PBEsol": 7.2, "RPBE": 6.2, "spread": 1.0}, "400 °C": {"r²SCAN": 9.7, "PBEsol": 10.0, "RPBE": 9.4, "spread": 0.6}}, "in_r²SCAN": {"with_no_vacancy": {"distance_from_the_site_Å": 0.0, "neighbours": {"N": {"count": 2, "shortest_Å": 2.08, "mean_Å": 2.08}, "Ta": {"count": 10, "shortest_Å": 2.63, "mean_Å": 2.91}}, "charge_e": 0.35, "volume_Å³": 15.7, "moment_μB": 0.0}, "at_the_start": {"neighbours": {"N": {"count": 2, "shortest_Å": 2.07, "mean_Å": 2.08}, "Ta": {"count": 9, "shortest_Å": 2.63, "mean_Å": 2.92}}, "charge_e": 0.45, "volume_Å³": 17.2, "moment_μB": 0.0, "atoms_near": "N 1.69 0.84 -0.84; N -1.18 -1.39 1.04; Ta 1.16 2.22 0.80; Ta 1.35 -1.01 -2.04; Ta -0.93 0.29 2.55; Ta -1.53 0.49 -2.30; Ta -1.31 -2.29 -1.02; Ta -2.83 -0.13 0.25; Ta -1.61 2.67 -0.24; Ta 0.60 -2.91 1.51; Ta 0.83 2.24 -2.35"}, "at_the_top": {"neighbours": {"N": {"count": 2, "shortest_Å": 2.08, "mean_Å": 2.09}, "Ta": {"count": 9, "shortest_Å": 2.54, "mean_Å": 3.08}}, "charge_e": 0.71, "volume_Å³": 17.5, "moment_μB": 0.0, "atoms_near": "N -1.64 -0.99 0.82; N 0.99 1.36 -1.24; Ta 0.71 -0.51 -2.38; Ta -1.34 0.73 2.27; Ta 0.67 2.62 0.47; Ta -1.78 -1.87 -1.23; Ta 0.04 -2.56 1.38; Ta -3.25 0.24 0.00; Ta -2.01 1.02 -2.40; N 2.12 -2.26 1.37"}, "moving_most_across_the_top": "the guest", "at_the_end": {"neighbours": {"N": {"count": 2, "shortest_Å": 2.11, "mean_Å": 2.18}, "Ta": {"count": 12, "shortest_Å": 2.98, "mean_Å": 3.18}}, "charge_e": 0.82, "volume_Å³": 17.2, "moment_μB": 0.0}, "jump_Å": 2.71, "neighbours_left_behind": 6, "other_atoms_that_moved_over_1_Å": [], "band": [[0.0, 0.0], [0.1, 0.05], [0.3, 0.19], [0.7, 0.41], [1.3, -0.06], [1.8, -0.88], [2.3, -1.76], [2.7, -2.21]], "moved_with_spin": false, "rise_in_the_cell's_pressure_from_start_to_top_GPa": -0.63, "estimated_change_at_a_relaxed_volume_eV": {"barrier": -0.02}}}], "run_times": ["r²SCAN relaxations and elastic bands in our DFT code, for a hop into a vacancy, 7 runs (99 atoms): 32 to 48 s each on one H100.", "searches for lower electronic states, and single points in r²SCAN, PBEsol and RPBE, in our DFT code, 6 runs (99 to 100 atoms): 51 to 147 s each on one H200.", "a search for paths on the learned potential PET-MAD-S 1.6, 4 runs (99 atoms): 330 to 539 s each on 4 vCPUs (AMD EPYC, Intel Xeon).", "searches for lower electronic states, and single points in r²SCAN, PBEsol and RPBE, in our DFT code, 9 runs (99 to 100 atoms): 53 to 182 s each on one H100.", "r²SCAN relaxations in our DFT code, of a guest on the host's site, 4 runs (100 atoms): 212 to 307 s each on 8 vCPUs (AMD EPYC 9755).", "r²SCAN relaxations and elastic bands in our DFT code, for a hop into a vacancy (99 atoms): 36 s on one H200.", "r²SCAN relaxation of an element's crystal in our DFT code, 2 runs (1 atoms): 9 to 11 s each on 8 vCPUs (AMD EPYC).", "PBEsol relaxation of an element's crystal in our DFT code, 2 runs (1 atoms): 7 to 8 s each on 8 vCPUs (AMD EPYC).", "RPBE relaxation of an element's crystal in our DFT code, 2 runs (1 atoms): 6 to 9 s each on 8 vCPUs (AMD EPYC)."]}